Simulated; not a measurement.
{"formula": "Zn4MnTe5", "space_group": "P3m1", "property": "orbital make-up of the electronic states", "method": {"name": "r²SCAN+rVV10, with Löwdin's projections of the states", "program": "our DFT code", "known_error": "In our tests on 61 crystals, our DFT code and VASP agreed within 0.05 eV on a centre and 1 point on a share nine times in ten, but another choice of orbitals often changes a share by 10 to 60% of itself, and typically moves a centre by 0.1 eV, or by 0.3 for an early metal's d and 0.7 for a metal's p."}, "notes": ["Our DFT code projects the states on free atoms' orbitals, made orthogonal by Löwdin's method, and our own script averages over energy, so counts and shares are approximate.", "A shell's centre is the mean energy of the middle 80% of its filled states, over all its element's atoms, and its marks are the means around their 10% and 90% points. Its count includes its share of the bonds, so a formally empty shell has one too.", "In our tests against measurement (in arXiv:1505.05245 and arXiv:2007.11150), r²SCAN put the d states of Zn and Cd 1.6 to 3.2 eV too high.", "Energies are from the valence-band top, and states are counted down to −12 eV, or −17 for Zn 3d, Te 5s and Te 5p. A shell may have gaps between its marks, so its centre is a mean and needn't be a level. Weight in a distant band can pull a mark far out, and the centre too.", "The shares of the highest filled and the lowest empty state are means over any states that are degenerate with them. Those within 0.3 eV can differ, since a flatter band nearby can outweigh that state.", "The rest of the states lies in shells that aren't named, such as most elements' outer s, or in no orbital, as between the atoms. Most metals' empty p shells aren't projected on, so their neighbours' counts and shares take in part of that weight.", "These states are calculated without spin–orbit coupling, which would split Te 5p.", "The remaining notes are on the crystal's structure and ground state.", "A non-collinear magnetic order, of which none was calculated, may be lower.", "Without a U, the gap in r²SCAN+rVV10 of a compound with moments on an open d shell can be several times too narrow.", "With spin–orbit coupling a gap in r²SCAN+rVV10 is usually too narrow, so it needn't be nearer the real one than the gap without.", "r²SCAN+rVV10 can choose the wrong magnetic order, or give one to a crystal that really has none."], "caution": "The crystal's structure or ground state is in some doubt; see the notes after the results.", "values": {"filled_shells": {"Zn 3d": {"electrons_per_atom": 10.0, "centre_eV": -7.06, "lower_mark_eV": -7.2, "upper_mark_eV": -6.9}, "Mn 3d": {"electrons_per_atom": 5.4, "centre_eV": -3.15, "lower_mark_eV": -4.0, "upper_mark_eV": -1.3}, "Te 5s": {"electrons_per_atom": 1.9, "centre_eV": -11.27, "lower_mark_eV": -11.8, "upper_mark_eV": -8.4}, "Te 5p": {"electrons_per_atom": 5.0, "centre_eV": -2.58, "lower_mark_eV": -5.2, "upper_mark_eV": -1.0}}, "shares_within_0.3_eV_of_the_valence_band_top_percent": {"Te 5p": 79, "Mn 3d": 15, "Zn 3d": 2, "the rest": 3}, "shares_within_0.3_eV_of_the_conduction_band_bottom_percent": {"Mn 3d": 68, "Te 5p": 7, "Te 5s": 1, "the rest": 24}, "shares_of_the_highest_filled_state_percent": {"Te 5p": 76, "Mn 3d": 20, "Zn 3d": 1, "the rest": 2}, "shares_of_the_lowest_empty_state_percent": {"Mn 3d": 50, "Te 5p": 13, "Te 5s": 1, "the rest": 36}}, "structure": {"cell": {"a": 4.305, "c": 35.714}, "sites": [["Zn", "1a", 0, 0, 0], ["Zn", "1a", 0, 0, 0.1973], ["Zn", "1a", 0, 0, 0.3947], ["Zn", "1a", 0, 0, 0.5921], ["Zn", "1a", 0, 0, 0.7961], ["Zn", "1b", "1/3", "2/3", 0.0986], ["Zn", "1b", "1/3", "2/3", 0.296], ["Zn", "1b", "1/3", "2/3", 0.4934], ["Mn", "1b", "1/3", "2/3", 0.6933], ["Mn", "1b", "1/3", "2/3", 0.8972], ["Te", "1a", 0, 0, 0.1234], ["Te", "1a", 0, 0, 0.3208], ["Te", "1a", 0, 0, 0.5182], ["Te", "1a", 0, 0, 0.7222], ["Te", "1a", 0, 0, 0.9261], ["Te", "1b", "1/3", "2/3", 0.0246], ["Te", "1b", "1/3", "2/3", 0.2221], ["Te", "1b", "1/3", "2/3", 0.4195], ["Te", "1b", "1/3", "2/3", 0.6173], ["Te", "1b", "1/3", "2/3", 0.8212]], "relaxed_in": "r²SCAN+rVV10", "starting_structure": "a calculated one from the Alexandria database"}, "ground_state": {"method": "r²SCAN+rVV10", "program": "our DFT code", "energy_above_hull_meV_per_atom": 16, "magnetic_order": "antiferromagnetic"}, "notes_on_the_results": {"notes": ["The remaining notes are on the crystal's structure and ground state.", "In its magnetic order, a distortion strains the crystal by up to 0.2% and shifts atoms by up to 0.01 Å, which is averaged out in the structure that is given.", "The ground state's band edges weren't searched for again with spin–orbit coupling, so its gap with that may be too wide."]}, "run_times": {"this_property": ["Our DFT code, r²SCAN+rVV10 single point with density of states (40 atoms, 72 k-points, 312-point k-mesh for the density of states, spin-polarised): 13 min on 16 vCPUs (AMD EPYC)."]}}